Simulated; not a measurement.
{"material": "amorphous Ta₀.₇La₀.₃O₁.₆N₀.₄ on 4H-SiC", "family": "amorphous insulators on GaN and silicon carbide", "design": {"channel": "4H-SiC", "host": "Ta", "guest": "La", "share": 0.3, "nitrogen": 0.2}, "what": "one cell of amorphous Ta₀.₇La₀.₃O₁.₆N₀.₄", "formula": "La10Ta23N13O53", "method": "Quenched from the melt with the learned potential PET-MAD, which also gave the vibrations, and relaxed with its cell in r²SCAN (our DFT code). The gap with vibrations is from one snapshot, so its difference from the gap at rest is noisy. A gap is at Γ. It passes over one filled level for every 20 anions, and up to as many empty ones that are spread over fewer than ten atoms. The optical permittivity is from r²SCAN in VASP.", "check_against_measurements": {"summary": "Barriers for holes were compared with 18 photoemission values from three groups, mostly of simple oxides on GaN. A change of insulator within one group's values was 0.63 eV off, against 1.03 eV for predicting no change, but among the metal oxides alone it was hardly better than predicting no change. Barriers for electrons failed the same check (1.6 eV off, no better than no change), and oxynitrides, the interface's own dipole and the other properties are unchecked.", "properties": {"barrier for holes": {"bar": "missed, with an error in a change of 0.63 eV, where 0.5 was allowed and predicting no change gives 1.03", "least_change_taken_as_resolved": "0.65 eV"}}, "failed": {"barrier for electrons": "an error in a change of 1.63 eV, against a bar of 0.50 and 1.60 for predicting no change"}}, "known_limit": "Against 12 measured cases on GaN and SiC, ten of this method's conduction edges were within about 0.8 eV, as often high as low. MgO's was about 3 eV too low, and that of an oxide of Al and Ti 1.5 eV too high. So a change in the barrier for electrons between insulators was no better than predicting none.", "caveats": ["By our own rule, a cell is partly crystallised if its cations' strongest Bragg peak is over half a perfect crystal's. Glassy ones have 0.15 to 0.4 of it, and some lie between.", "The hybrid's gaps of these glasses can miss those of real films by about 2 eV either way. Silica's is 9.9 eV against a measured 8.9 (Afanas'ev and Stesmans, 2000), and MgO's barriers on GaN are 2.3 eV for holes and 0.1 for electrons, against a measured 1.2 and 2.8 (Supardan and colleagues, 2019)."], "quench_ps": 14.4, "partly_crystallised": false, "density_g_cm3": 7.155, "optical_permittivity_zz": 4.544, "gap_ev": {"r2scan": 3.213, "hse06": 4.064, "dielectric_dependent_pbe0": 4.58, "dielectric_dependent_pbe0_with_vibrations": 4.252}, "cations": {"La": {"anions_around": 7.4, "median_bond_angstrom": 2.537}, "Ta": {"anions_around": 5.174, "median_bond_angstrom": 1.962}}, "largest_force_left_ev_angstrom": 0.056, "structure_from_learned_potential": {"lattice_angstrom": [[11.525, 0.0, 0.0], [0.0, 11.525, 0.0], [0.0, 0.0, 11.525]], "sites_fractional": [["La", 0.7677, 0.8532, 0.8923], ["O", 0.2846, 0.9516, 0.3438], ["N", 0.0483, 0.4322, 0.422], ["O", 0.1708, 0.9038, 0.1111], ["Ta", 0.1472, 0.577, 0.1501], ["Ta", 0.9451, 0.4043, 0.802], ["Ta", 0.505, 0.0238, 0.9137], ["Ta", 0.6578, 0.5548, 0.0271], ["O", 0.3322, 0.6442, 0.6758], ["N", 0.0121, 0.7283, 0.5519], ["O", 0.7678, 0.148, 0.6249], ["Ta", 0.3918, 0.1691, 0.0998], ["N", 0.4104, 0.9416, 0.801], ["O", 0.6255, 0.0428, 0.7906], ["N", 0.1144, 0.3899, 0.1711], ["Ta", 0.873, 0.024, 0.647], ["Ta", 0.0367, 0.6022, 0.4241], ["N", 0.2218, 0.1691, 0.1842], ["La", 0.6295, 0.5652, 0.7319], ["O", 0.8654, 0.6033, 0.3991], ["O", 0.337, 0.8718, 0.5959], ["O", 0.225, 0.1747, 0.7626], ["O", 0.2803, 0.5042, 0.2643], ["O", 0.2927, 0.6539, 0.1022], ["O", 0.8173, 0.8655, 0.6796], ["La", 0.4145, 0.0912, 0.432], ["O", 0.6872, 0.9184, 0.2866], ["O", 0.767, 0.1966, 0.976], ["Ta", 0.6013, 0.1297, 0.6478], ["La", 0.8611, 0.0354, 0.3037], ["La", 0.3638, 0.3203, 0.7972], ["O", 0.4689, 0.8229, 0.2294], ["O", 0.8701, 0.9616, 0.0545], ["O", 0.6038, 0.2777, 0.7493], ["La", 0.118, 0.8344, 0.9293], ["La", 0.449, 0.6258, 0.2637], ["O", 0.4066, 0.3224, 0.1813], ["Ta", 0.919, 0.7046, 0.6834], ["O", 0.9718, 0.5504, 0.7366], ["N", 0.8274, 0.3886, 0.2743], ["Ta", 0.1164, 0.256, 0.0457], ["N", 0.0765, 0.6548, 0.2746], ["O", 0.0551, 0.9718, 0.323], ["O", 0.7202, 0.5902, 0.1788], ["O", 0.0202, 0.0524, 0.5946], ["Ta", 0.1833, 0.0032, 0.2313], ["Ta", 0.285, 0.0349, 0.7094], ["O", 0.7884, 0.3916, 0.8281], ["O", 0.5069, 0.6135, 0.0635], ["N", 0.943, 0.2202, 0.1327], ["O", 0.2008, 0.6084, 0.4843], ["O", 0.4921, 0.68, 0.8433], ["Ta", 0.2689, 0.3427, 0.2623], ["O", 0.2881, 0.7499, 0.8715], ["O", 0.4331, 0.1419, 0.6729], ["Ta", 0.5469, 0.4043, 0.4827], ["Ta", 0.4112, 0.7905, 0.7211], ["O", 0.3583, 0.0392, 0.0035], ["O", 0.9768, 0.3002, 0.691], ["O", 0.245, 0.0743, 0.5488], ["O", 0.8311, 0.9667, 0.4851], ["N", 0.593, 0.9295, 0.0165], ["O", 0.5544, 0.7646, 0.6493], ["O", 0.6871, 0.4682, 0.518], ["O", 0.7157, 0.1586, 0.2257], ["O", 0.2664, 0.2729, 0.9871], ["Ta", 0.9064, 0.0938, 0.9729], ["O", 0.6281, 0.6624, 0.3808], ["La", 0.1445, 0.8907, 0.5107], ["La", 0.688, 0.8232, 0.5015], ["O", 0.7093, 0.3901, 0.051], ["Ta", 0.9879, 0.3412, 0.298], ["N", 0.514, 0.2009, 0.9653], ["Ta", 0.7881, 0.2763, 0.1505], ["O", 0.4177, 0.5163, 0.4437], ["N", 0.7266, 0.6437, 0.9161], ["O", 0.3205, 0.4954, 0.8987], ["Ta", 0.6443, 0.2975, 0.9053], ["O", 0.0337, 0.3525, 0.9314], ["O", 0.9528, 0.7738, 0.8312], ["Ta", 0.3717, 0.633, 0.9507], ["O", 0.1662, 0.9309, 0.7433], ["O", 0.2368, 0.4004, 0.6416], ["O", 0.584, 0.4371, 0.3219], ["N", 0.4725, 0.0814, 0.2163], ["O", 0.7742, 0.657, 0.6301], ["O", 0.5546, 0.2425, 0.5034], ["N", 0.8854, 0.0377, 0.8236], ["La", 0.1155, 0.2445, 0.5544], ["O", 0.0745, 0.1076, 0.9784], ["O", 0.5686, 0.4473, 0.9049], ["Ta", 0.3096, 0.5271, 0.572], ["O", 0.0773, 0.6338, 0.0211], ["O", 0.2934, 0.2802, 0.409], ["Ta", 0.7291, 0.5398, 0.3387], ["O", 0.4702, 0.4443, 0.6349], ["O", 0.9953, 0.2018, 0.3794], ["Ta", 0.5631, 0.9407, 0.1851], ["O", 0.5782, 0.0099, 0.5389]]}, "structure_after_r2scan": {"lattice_angstrom": [[11.833, 0.113, 0.075], [0.113, 11.342, 0.186], [0.075, 0.186, 11.386]], "sites_fractional": [["La", 0.7731, 0.8568, 0.9004], ["O", 0.2871, 0.9412, 0.3478], ["N", 0.035, 0.4375, 0.426], ["O", 0.1781, 0.8952, 0.1125], ["Ta", 0.1456, 0.575, 0.1538], ["Ta", 0.9379, 0.3983, 0.8007], ["Ta", 0.5061, 0.0183, 0.916], ["Ta", 0.6532, 0.5571, 0.0251], ["O", 0.3226, 0.6645, 0.6573], ["N", 0.0067, 0.7332, 0.5516], ["O", 0.7649, 0.1489, 0.6241], ["Ta", 0.4002, 0.1693, 0.1012], ["N", 0.4135, 0.9352, 0.8073], ["O", 0.6251, 0.0402, 0.7928], ["N", 0.1112, 0.3875, 0.173], ["Ta", 0.8739, 0.0246, 0.6451], ["Ta", 0.0249, 0.6091, 0.4214], ["N", 0.2246, 0.1672, 0.1858], ["La", 0.6323, 0.5617, 0.7262], ["O", 0.8571, 0.616, 0.3932], ["O", 0.3558, 0.8948, 0.5913], ["O", 0.2302, 0.1738, 0.7649], ["O", 0.2717, 0.5029, 0.2659], ["O", 0.2903, 0.6511, 0.1013], ["O", 0.8172, 0.8671, 0.6856], ["La", 0.4133, 0.0782, 0.4411], ["O", 0.6965, 0.9135, 0.2863], ["O", 0.7678, 0.1959, 0.9805], ["Ta", 0.6037, 0.1312, 0.6452], ["La", 0.8711, 0.0296, 0.2975], ["La", 0.3662, 0.3203, 0.793], ["O", 0.4781, 0.8265, 0.2388], ["O", 0.8724, 0.9613, 0.0584], ["O", 0.6012, 0.2797, 0.7481], ["La", 0.1192, 0.8311, 0.9295], ["La", 0.445, 0.6263, 0.2592], ["O", 0.3998, 0.3257, 0.175], ["Ta", 0.9178, 0.7056, 0.6877], ["O", 0.972, 0.5478, 0.7398], ["N", 0.8259, 0.3928, 0.2767], ["Ta", 0.1189, 0.2515, 0.0462], ["N", 0.0682, 0.6612, 0.2697], ["O", 0.064, 0.9708, 0.3243], ["O", 0.7114, 0.5957, 0.1764], ["O", 0.0197, 0.0478, 0.5948], ["Ta", 0.1906, 0.9958, 0.2312], ["Ta", 0.2928, 0.034, 0.7112], ["O", 0.783, 0.3886, 0.8207], ["O", 0.5021, 0.6134, 0.0595], ["N", 0.9411, 0.2185, 0.1401], ["O", 0.1891, 0.6107, 0.4782], ["O", 0.4857, 0.6699, 0.8341], ["Ta", 0.2652, 0.3374, 0.2607], ["O", 0.2875, 0.7467, 0.867], ["O", 0.4355, 0.1371, 0.6731], ["Ta", 0.5418, 0.4087, 0.4825], ["Ta", 0.4173, 0.7893, 0.7175], ["O", 0.3645, 0.0375, 0.0104], ["O", 0.9726, 0.2961, 0.6891], ["O", 0.242, 0.079, 0.5508], ["O", 0.8341, 0.9701, 0.4845], ["N", 0.597, 0.9244, 0.0199], ["O", 0.5561, 0.7606, 0.6425], ["O", 0.6811, 0.4676, 0.5159], ["O", 0.7215, 0.1578, 0.2338], ["O", 0.2605, 0.2734, 0.9819], ["Ta", 0.9092, 0.0967, 0.9743], ["O", 0.6241, 0.6654, 0.3823], ["La", 0.1518, 0.8889, 0.52], ["La", 0.6962, 0.8211, 0.4985], ["O", 0.7091, 0.3915, 0.0493], ["Ta", 0.9845, 0.3454, 0.3004], ["N", 0.5159, 0.1986, 0.9661], ["Ta", 0.7899, 0.2788, 0.155], ["O", 0.4097, 0.5181, 0.4383], ["N", 0.7229, 0.6465, 0.9106], ["O", 0.3189, 0.4909, 0.8959], ["Ta", 0.6451, 0.2962, 0.9052], ["O", 0.0225, 0.3419, 0.9325], ["O", 0.9569, 0.7745, 0.8333], ["Ta", 0.3679, 0.6274, 0.9493], ["O", 0.1766, 0.9255, 0.7394], ["O", 0.2376, 0.4054, 0.6397], ["O", 0.5793, 0.4445, 0.3193], ["N", 0.4789, 0.084, 0.2223], ["O", 0.7794, 0.6559, 0.631], ["O", 0.5505, 0.2443, 0.5039], ["N", 0.8894, 0.0424, 0.824], ["La", 0.1158, 0.246, 0.5578], ["O", 0.0741, 0.1021, 0.9862], ["O", 0.57, 0.4479, 0.9059], ["Ta", 0.3026, 0.536, 0.5655], ["O", 0.0846, 0.6311, 0.0169], ["O", 0.2902, 0.2779, 0.4106], ["Ta", 0.7255, 0.5437, 0.3394], ["O", 0.4661, 0.4538, 0.6338], ["O", 0.9996, 0.2042, 0.3833], ["Ta", 0.572, 0.9422, 0.1901], ["O", 0.586, 0.0093, 0.5394]]}, "run_times": ["r²SCAN and HSE06 on the channel's crystal in our DFT code (8 atoms): 8 s on 16 vCPUs (Intel Xeon).", "melt, quench and vibrations of the glass with PET-MAD, 6 runs (99 atoms): 1,516 to 1,708 s each on 4 vCPUs (AMD EPYC).", "r²SCAN relaxation of the glass in our DFT code, 6 runs (99 atoms): 224 to 492 s each on 16 vCPUs (AMD EPYC, Intel Xeon).", "levels of the glass in our DFT code, once with HSE06 and twice with dielectric-dependent PBE0, 6 runs (99 atoms): 242 to 679 s each on 16 vCPUs (AMD EPYC, Intel Xeon).", "melt and quench of the insulator on the channel with PET-MAD, 10 runs (269 atoms): 747 to 1,552 s each on 16 vCPUs (AMD EPYC, Intel Xeon).", "r²SCAN relaxation of the stack in our DFT code, 10 runs (365 atoms): 240 to 671 s each on 16 vCPUs (AMD EPYC, Intel Xeon)."]}